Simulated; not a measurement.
{"property": "binding energies and charge levels of a defect pair", "host": "cuprite Cu₂O", "formula": "Cu2O", "space_group": "Pn-3m", "defect": "Cl on a site of O next to Zn on a site of Cu", "symbol": "Cl_O–Zn_Cu", "method": "The defects' values and the gaps are calculated by DFT, and not measured. The main ones are the hybrid HSE06's, with r²SCAN's beside them where those were obtained. The program is the DFT code, a plane-wave PAW code, at 420 eV, with one mean-value k-point in each supercell. In every functional the cell is held at r²SCAN's lattice, and the host's sites and the distances between them are r²SCAN's. At each charge r²SCAN relaxed many starts in the small cell (sites, bonds made or broken, spins and random moves), and the best of those in the main cell. HSE06 then relaxed the best few at the charges that might be stable, with further starts where a carrier might settle on one atom. Charged cells have Kumagai and Oba's correction (Phys. Rev. B 89, 195205), by our own code, with the static permittivity. Band edges are the perfect crystal's in the same functional, a hybrid's from a coarse mesh plus r²SCAN's change to a fine one, and they aren't shifted to the measured gap. As a check of the size, r²SCAN's lowest structures were relaxed again in the large cell. There is no spin–orbit coupling, dispersion term or vibrational energy. Each run's spin is collinear and fixed. Open shells with no net spin were tried only on dangling bonds in a covalent crystal, or where some moments had turned over by themselves. Holes on separate anions were mostly tried only with parallel spins, so their net spin is undecided.", "known_error": "Against 60 measured levels of pairs, most of them in Si and none a deep one in an oxide, this method's HSE06 missed by 0.09 eV on average and by at most 0.42, so close levels or spins may be in the wrong order, and 14 of the 60 came out metastable or at or beyond a band's edge. Against 18 measured binding energies HSE06 missed by 0.21 eV on average and by at most 0.74, nearly always binding too strongly. Other functionals' values weren't checked against measurements. Levels in wide-gap oxides and nitrides are probably less sure, since they move with the share of exact exchange. The large cell moved about 95% of r²SCAN's levels and bindings by 0.09 eV or less, though it tends to move a layered host's further. Searching 61 defects again, with three times the random moves, found a lower state in HSE06 for 5 of them, by 0.2 to 0.5 eV, and at 7 of 183 stable charges.", "definitions": "The two parts are nearest neighbours of their kinds of site, and an interstitial lies beside its partner or on an atom beside it. A binding energy is the separate parts' energy less the pair's, so it's positive where they attract. At a fixed charge the parts share it in the cheapest way that their counted states allow, which may leave a hole (h⁺) or an electron (e⁻) to the crystal. At a given Fermi level each has its own stable charge, and electrons come and go at that level. A neutral defect is the lowest of its neutral state and its charged ones with their carriers given to the crystal, at the band's edge or self-trapped. Each charge has the lowest sites, shape and spin that were found for it, so a level may join states on unlike sites. Levels are thermodynamic. Stable charges, structures and unlabelled values are HSE06's. A level at or just beyond an edge is of a localised state, and may lie inside the real gap, above all where HSE06's is too narrow. Another functional's values are for the same charges, from its own valence band, and may lie outside its own gap. They're left out where no such state was obtained in it, or its lowest isn't counted. A state isn't counted if a carrier has over 30% of its weight spread on the far half of the atoms, so shallow, hydrogen-like levels are missing, and such a donor or acceptor shows as charged across the gap. Nor is one in which the host breaks down at an extreme charge, by joining its anions with more holes than the parts bring or by further atoms leaving their sites, though most that have a milder charge's shape do count, as do most pairs with v_O at +2. Such states weren't searched in full. A state's energy is its cell's less the perfect cell's, with its electrons exchanged at the valence band's top and no reservoir for its atoms. Its nearest atoms are in Å from its middle. An atom's moment is the spin in its share of the cell, which can be a neighbour's dangling bond's. A small v is a vacancy.", "notes_with_values_in_HSE06_unless_they_name_another_method": ["Some of these results are doubtful; see the notes after them."], "band_gap_eV": {"HSE06": 2.03, "r2SCAN": 0.79}, "binding_energies": {"at_fixed_charge": [{"reaction": "Cl_O(+1) + Zn_Cu(+1) → Cl_O–Zn_Cu(+2)", "binding_eV": {"HSE06": -0.83}}, {"reaction": "Cl_O(+1) + Zn_Cu(0) → Cl_O–Zn_Cu(+1)", "binding_eV": {"HSE06": 0.32, "r2SCAN": 0.84, "r2SCAN_in_the_large_cell": 0.91}}, {"reaction": "Cl_O(-1) + Zn_Cu(+1) → Cl_O–Zn_Cu(0)", "binding_eV": {"HSE06": 1.01, "r2SCAN": 0.85, "r2SCAN_in_the_large_cell": 0.94}}, {"reaction": "Cl_O(-1) + Zn_Cu(0) → Cl_O–Zn_Cu(-1)", "binding_eV": {"HSE06": 0.88, "r2SCAN": 0.78, "r2SCAN_in_the_large_cell": 0.89}}, {"reaction": "Cl_O(-1) + Zn_Cu(-1) → Cl_O–Zn_Cu(-2)", "binding_eV": {"HSE06": 0.9, "r2SCAN": 0.66, "r2SCAN_in_the_large_cell": 0.73}}], "by_fermi_level_in_HSE06": [{"fermi_level": "the valence band's top", "reaction": "Cl_O(+1) + Zn_Cu(+1) → Cl_O–Zn_Cu(+2)", "binding_eV": {"HSE06": -0.83}}, {"fermi_level": "mid-gap", "reaction": "Cl_O(+1) + Zn_Cu(+1) + 2 e⁻ → Cl_O–Zn_Cu(0)", "binding_eV": {"HSE06": 0.51}}, {"fermi_level": "the conduction band's bottom", "reaction": "Cl_O(-1) + Zn_Cu(-1) → Cl_O–Zn_Cu(-2)", "binding_eV": {"HSE06": 0.9}}], "between_neutral_defects_in_HSE06": {"binding_eV": {"HSE06": 1.25}, "with_their_carriers_in_the_crystal": []}}, "stable_charges_in_HSE06": [2, 1, 0, -1, -2], "charge_transition_levels": [{"transition": "(+2/+1)", "above_valence_band_eV": {"HSE06": 0.23}, "below_conduction_band_in_HSE06_eV": 1.8}, {"transition": "(+1/0)", "above_valence_band_eV": {"HSE06": 0.47, "r2SCAN": -0.08, "r2SCAN_in_the_large_cell": 0.01}, "below_conduction_band_in_HSE06_eV": 1.56}, {"transition": "(0/-1)", "above_valence_band_eV": {"HSE06": 1.51, "r2SCAN": 0.57, "r2SCAN_in_the_large_cell": 0.55}, "below_conduction_band_in_HSE06_eV": 0.52}, {"transition": "(-1/-2)", "above_valence_band_eV": {"HSE06": 1.99, "r2SCAN": 1.1, "r2SCAN_in_the_large_cell": 1.1}, "below_conduction_band_in_HSE06_eV": 0.04}], "parts_alone": {"Cl_O": {"stable_charges_in_HSE06": [1, -1], "charge_transition_levels": [{"transition": "(+1/-1)", "above_valence_band_eV": {"HSE06": 1.27, "r2SCAN": 0.21, "r2SCAN_in_the_large_cell": 0.27}, "below_conduction_band_in_HSE06_eV": 0.76}], "levels_of_metastable_charges_between": [{"transition": "(+1/0)", "above_valence_band_eV": {"HSE06": 1.39, "r2SCAN": 0.02, "r2SCAN_in_the_large_cell": -0.01}, "below_conduction_band_in_HSE06_eV": 0.64}, {"transition": "(0/-1)", "above_valence_band_eV": {"HSE06": 1.14, "r2SCAN": 0.4, "r2SCAN_in_the_large_cell": 0.55}, "below_conduction_band_in_HSE06_eV": 0.89}]}, "Zn_Cu": {"stable_charges_in_HSE06": [1, 0, -1], "charge_transition_levels": [{"transition": "(+1/0)", "above_valence_band_eV": {"HSE06": 1.38, "r2SCAN": 0.5, "r2SCAN_in_the_large_cell": 0.51}, "below_conduction_band_in_HSE06_eV": 0.65}, {"transition": "(0/-1)", "above_valence_band_eV": {"HSE06": 2.01, "r2SCAN": 0.98, "r2SCAN_in_the_large_cell": 0.94}, "below_conduction_band_in_HSE06_eV": 0.02}]}}, "states": [{"method": "HSE06", "charge": 2, "stable_for_fermi_levels_eV": [0.0, 0.23], "net_spin_μB": 0, "structure": "One Cl lies on a 4-fold site of O, with 3 Cu at 2.13 to 2.16 Å and 1 Zn at 2.33 Å. One Zn lies 0.95 Å from a 2-fold site of Cu, with 1 O at 1.86 Å, 1 Cl at 2.33 Å and 3 Cu at 2.39 to 2.58 Å. Those two atoms are 2.33 Å apart.", "energy_eV": {"HSE06": 2791.771}, "of_which_Kumagai_Oba_correction_eV": 0.882, "nearest_atoms": ["Cl -0.53 0.99 0.31", "Zn 0.53 -0.99 -0.31", "O 1.58 -1.19 -1.82", "Cu 0.60 2.24 1.62", "Cu -1.75 2.16 -1.00", "Cu -1.88 -0.04 1.63", "Cu 0.40 -2.36 1.65", "Cu -1.65 -2.29 -0.57"]}, {"method": "HSE06", "charge": 1, "stable_for_fermi_levels_eV": [0.23, 0.47], "net_spin_μB": 1, "structure": "One Cl lies between the sites, with 5 Cu at 2.17 to 2.77 Å. One Zn lies 0.51 Å from a 2-fold site of Cu, with 1 O at 1.89 Å and 2 Cu at 2.45 to 2.46 Å. A 4-fold site of O is empty, 1.14 Å from the Cl and 1.93 Å from the Zn. Those two atoms are 3.06 Å apart. Of the host's other atoms, these have drawn together: Cu–Cu from 3.00 to 2.52 Å and Cu–Cu from 3.00 to 2.52 Å. Its largest moments, in μB, are 0.12 on Zn.", "energy_eV": {"HSE06": 2791.998}, "of_which_Kumagai_Oba_correction_eV": 0.241, "nearest_atoms": ["Cl -0.95 0.95 0.39", "Zn 1.11 -1.12 -0.53", "Cu 1.20 0.66 1.16", "Cu -0.67 -1.21 1.16", "O 1.89 -2.00 -2.01", "Cu -1.26 1.25 -1.73"]}, {"method": "HSE06", "charge": 0, "stable_for_fermi_levels_eV": [0.47, 1.51], "net_spin_μB": 0, "structure": "One Cl lies between the sites, with 5 Cu at 2.17 to 2.66 Å. One Zn lies 0.46 Å from a 2-fold site of Cu, with 1 O at 1.92 Å and 2 Cu at 2.41 to 2.42 Å. A 4-fold site of O is empty, 1.39 Å from the Cl and 1.88 Å from the Zn. Those two atoms are 3.25 Å apart. Of the host's other atoms, these have drawn together: Cu–Cu from 3.00 to 2.50 Å, Cu–Cu from 3.00 to 2.47 Å and Cu–Cu from 3.00 to 2.51 Å.", "energy_eV": {"HSE06": 2792.463}, "of_which_Kumagai_Oba_correction_eV": 0, "nearest_atoms": ["Cl -1.09 1.03 0.38", "Zn 1.16 -1.14 -0.53", "Cu 1.20 0.59 1.14", "Cu -0.56 -1.20 1.16", "O 1.99 -2.08 -1.98", "Cu -1.10 1.18 -1.79"], "next_state_found": {"method": "HSE06", "higher_by_eV": {"HSE06": 0.02}, "net_spin_μB": 0, "structure": "One Cu lies between the sites, with 1 O at 1.96 Å, 1 Cl at 2.18 Å and 3 Cu at 2.42 to 2.58 Å. One Cl lies between the sites, with 4 Cu at 2.18 to 2.68 Å and 1 Zn at 2.51 Å. One Zn lies 0.65 Å from a 2-fold site of Cu, with 1 O at 1.92 Å, 2 Cu at 2.36 to 2.46 Å and 1 Cl at 2.51 Å. A 2-fold site of Cu is empty, 1.02 Å from the Cu, 1.17 Å from the Cl and 3.07 Å from the Zn. A 4-fold site of O is empty, 2.60 Å from the Cu, 1.45 Å from the Cl and 1.59 Å from the Zn. The two empty sites are 1.84 Å apart. Of the host's other atoms, these have drawn together: Cu–Cu from 3.00 to 2.45 Å."}}, {"method": "HSE06", "charge": -1, "stable_for_fermi_levels_eV": [1.51, 1.99], "net_spin_μB": 1, "structure": "One O lies between the sites, with 4 Cu at 1.88 to 2.27 Å and 1 Zn at 1.90 Å. One Cl lies between the sites, with 5 Cu at 2.21 to 2.69 Å and 1 O at 2.84 Å. One Zn lies 0.51 Å from a 2-fold site of Cu, with 2 O at 1.90 to 1.99 Å and 1 Cu at 2.47 Å. A 4-fold site of O is empty, 1.63 Å from the O, 1.43 Å from the Cl and 1.86 Å from the Zn. A 4-fold site of O is empty, 2.23 Å from the O, 4.73 Å from the Cl and 4.01 Å from the Zn. The two empty sites are 3.68 Å apart. Of the host's other atoms, these have drawn together: Cu–Cu from 3.00 to 2.44 Å, Cu–Cu from 3.00 to 2.49 Å, Cu–Cu from 3.00 to 2.44 Å, Cu–Cu from 3.00 to 2.44 Å and Cu–Cu from 3.00 to 2.45 Å, and 1 more pairs. Its largest moments, in μB, are 0.25 on Cu, 0.20 on Cu and 0.13 on Zn.", "energy_eV": {"HSE06": 2793.976}, "of_which_Kumagai_Oba_correction_eV": 0.115, "nearest_atoms": ["O -0.12 0.52 0.48", "Cl -0.06 -1.70 -1.49", "Zn 1.73 0.27 0.15", "Cu -1.10 2.53 0.74", "Cu -1.10 0.76 2.51", "Cu -2.92 0.75 0.73", "Cu -2.84 2.48 2.46", "Cu -0.93 0.82 -1.19", "Cu -0.95 -1.15 0.80", "O 2.44 1.59 1.46", "Cu 2.13 -1.42 -1.61", "Cu -1.06 -3.98 -1.85", "Cu 3.63 0.51 -1.62", "Cu 3.57 -1.61 0.41"], "next_state_found": {"method": "HSE06", "higher_by_eV": {"HSE06": 0.33}, "net_spin_μB": 1, "structure": "One Cl lies between the sites, with 3 Cu at 2.25 to 2.39 Å, 1 Zn at 2.30 Å and 1 O at 2.82 Å. One Zn lies 0.77 Å from a 2-fold site of Cu, with 1 O at 2.05 Å, 1 Cl at 2.30 Å and 4 Cu at 2.54 to 2.58 Å. A 4-fold site of O is empty, 1.90 Å from the Cl and 1.60 Å from the Zn. Those two atoms are 2.30 Å apart. Of the host's other atoms, these have drawn together: Cu–Cu from 3.00 to 2.34 Å, Cu–Cu from 3.00 to 2.50 Å and Cu–Cu from 3.00 to 2.49 Å. Its largest moments, in μB, are 0.12 on Zn."}}, {"method": "HSE06", "charge": -2, "stable_for_fermi_levels_eV": [1.99, 2.03], "net_spin_μB": 0, "structure": "One O lies between the sites, with 4 Cu at 1.88 to 2.23 Å and 1 Zn at 1.94 Å. One Cl lies between the sites, with 6 Cu at 2.28 to 2.88 Å and 1 O at 2.81 Å. One Zn lies 0.53 Å from a 2-fold site of Cu, with 2 O at 1.94 to 2.03 Å and 2 Cu at 2.40 to 2.58 Å. A 4-fold site of O is empty, 1.69 Å from the O, 1.46 Å from the Cl and 1.86 Å from the Zn. A 4-fold site of O is empty, 2.19 Å from the O, 4.66 Å from the Cl and 4.03 Å from the Zn. The two empty sites are 3.68 Å apart. Of the host's other atoms, these have drawn together: Cu–Cu from 3.00 to 2.46 Å, Cu–Cu from 3.00 to 2.49 Å, Cu–Cu from 3.00 to 2.45 Å, Cu–Cu from 3.00 to 2.45 Å and Cu–Cu from 3.00 to 2.46 Å, and 1 more pairs.", "energy_eV": {"HSE06": 2795.969}, "of_which_Kumagai_Oba_correction_eV": 0.615, "nearest_atoms": ["O -0.10 0.54 0.52", "Cl -0.18 -1.70 -1.48", "Zn 1.77 0.26 0.12", "Cu -1.07 2.53 0.75", "Cu -1.07 0.76 2.51", "Cu -2.89 0.74 0.72", "Cu -2.83 2.47 2.45", "Cu -0.88 0.82 -1.17", "Cu -0.92 -1.14 0.82", "O 2.44 1.61 1.48", "Cu 2.08 -1.39 -1.58", "Cu -1.04 -4.00 -1.90"], "next_state_found": {"method": "HSE06", "higher_by_eV": {"HSE06": 0.46}, "net_spin_μB": 0, "structure": "One Cl lies between the sites, with 3 Cu at 2.25 to 2.42 Å, 1 Zn at 2.37 Å and 2 O at 2.83 to 2.84 Å. One Zn lies 0.56 Å from a 2-fold site of Cu, with 1 O at 2.02 Å, 1 Cl at 2.37 Å and 3 Cu at 2.49 to 2.60 Å. One Cu lies between the sites, with 1 Cl at 2.25 Å, 1 O at 2.25 Å and 5 Cu at 2.51 to 2.55 Å. A 4-fold site of O is empty, 1.86 Å from the Cl, 1.79 Å from the Zn and 1.66 Å from the Cu. A 2-fold site of Cu is empty, 1.44 Å from the Cl, 3.24 Å from the Zn and 1.02 Å from the Cu. The two empty sites are 1.84 Å apart. Of the host's other atoms, these have drawn together: Cu–Cu from 3.00 to 2.42 Å, Cu–Cu from 3.00 to 2.43 Å and Cu–Cu from 3.00 to 2.38 Å."}}], "search": {"charges_tried": [-4, -3, -2, -1, 0, 1, 2, 3, 4], "r2SCAN_relaxations_in_the_small_cell": 499, "r2SCAN_relaxations_in_the_main_cell": 61, "HSE06_relaxations": 29}, "host_crystal": {"lattice": "relaxed in r²SCAN", "primitive_cell_Å": ["4.2457 0.0000 0.0000", "0.0000 4.2457 0.0000", "0.0000 0.0000 4.2457"], "atoms_Å": ["Cu 0.0000 0.0000 0.0000", "Cu 0.0000 2.1228 2.1228", "Cu 2.1228 2.1228 0.0000", "Cu 2.1228 0.0000 2.1228", "O 1.0614 1.0614 1.0614", "O 3.1842 3.1842 3.1842"], "static_permittivity_in_r2SCAN_xx_yy_zz": [9.2, 9.2, 9.2], "supercells": {"small": {"atoms": 72, "nearest_image_Å": 10.4}, "main": {"atoms": 120, "nearest_image_Å": 12.7, "matrix": [[-2, 1, 2], [2, -2, 1], [2, 1, 2]], "k_point": [0.23, -0.23, 0.25]}, "large": {"atoms": 240, "nearest_image_Å": 15.9}}}, "notes_on_the_results": {"notes_with_values_in_HSE06_unless_they_name_another_method": ["Cl_O–Zn_Cu(+2) was, in HSE06, 0.50 eV lower with its parts further apart, which isn't counted.", "Cl_O–Zn_Cu(-1) has more of the host's atoms off their sites than at +2, so its further carriers may be held by the rearranged host as much as by the defect.", "Cl_O–Zn_Cu(-2) has more of the host's atoms off their sites than at +2, so its further carriers may be held by the rearranged host as much as by the defect.", "Cl_O(-1) has more of the host's atoms off their sites than at +1, so its further carriers may be held by the rearranged host as much as by the defect."]}, "run_times": ["search of many r²SCAN relaxations, four at a time, in the small cell, 13 runs (72 atoms): 836 to 2,529 s each on 16 vCPUs (AMD EPYC).", "r²SCAN relaxation, in the main cell, 62 runs: 57 to 383 s each on 8 vCPUs (AMD EPYC, Intel Xeon).", "HSE06 band edges, in the primitive cell (6 atoms): 10 s on 32 vCPUs (AMD EPYC).", "r²SCAN band edges, in the primitive cell, 2 runs (6 atoms): 4 to 7 s each on 32 vCPUs (AMD EPYC).", "HSE06 relaxation, in the main cell, 30 runs: 5 to 25 s each on one H100.", "r²SCAN relaxation, in the large cell, 6 runs: 5 to 15 s each on one H100."]}